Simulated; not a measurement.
{"formula": "Fr3Mn2Cl8", "space_group": "C2/m", "property": "electric field gradients and quadrupole couplings", "method": {"name": "r²SCAN+U+rVV10 (U = 1.7 eV on Mn)", "program": "dft", "known_error": "In our tests on 74 crystals, none a known magnet or with a U, 83 quadrupole couplings lay typically 10% from the measured ones, but small ones can be far off, and in four salts with nearly degenerate d orbitals Fe's Mössbauer splittings were mostly 1.6 to 3 times too large."}, "notes": ["The gradients are for atoms at rest. Vzz is the tensor's principal value of largest size. A coupling is the size of eQVzz/h, for the isotope's tabulated quadrupole moment Q (Stone, IAEA, INDC(NDS)-0833, 2021). A site's number counts its element's sites in the structure's order.", "We haven't compared a gradient at Fr1 and Fr2 with measurement, so the known error doesn't cover it.", "The gradients are those of the magnetic state, whose order, uneven filling of the orbitals or slight distortion can give a site a gradient or an asymmetry that the structure's symmetry forbids. Where it makes a site's atoms differ, the largest is given. An NQR line leaves out the hyperfine field of that order, which would split it.", "The values leave out spin–orbit coupling.", "The remaining notes are on the crystal's structure and ground state.", "Nearly all the compounds of Fr from which the hull is built are copies of like elements' compounds, so a missing competing phase is likelier than usual.", "r²SCAN+U+rVV10 can choose the wrong magnetic order, or give one to a crystal that really has none."], "caution": "The crystal's structure or ground state is in some doubt; see the notes after the results.", "structure": {"cell": {"a": 12.249, "b": 7.388, "c": 10.65, "beta": 115.9}, "sites": [["Fr", "2a", 0, 0, 0], ["Fr", "4i", 0.2065, 0, 0.6214], ["Mn", "4i", 0.406, 0, 0.2228], ["Cl", "4i", 0.2792, 0, 0.3291], ["Cl", "4i", 0.3319, 0, 0.9842], ["Cl", "8j", 0.0163, 0.2374, 0.3005]], "relaxed_in": "r²SCAN+U+rVV10 (U = 1.7 eV on Mn)", "starting_structure": "a guess, made by putting other elements into another crystal's structure, with its cell estimated from like compounds, by learned potentials and a fit to DFT's volumes"}, "values": {"sites": {"Fr1": {"Vzz_1e21_V_per_m2": -18.2, "asymmetry": 0.24}, "Fr2": {"Vzz_1e21_V_per_m2": -3.27, "asymmetry": 0.79}, "Mn": {"Vzz_1e21_V_per_m2": -1.49, "asymmetry": 0.71, "isotope": "55Mn", "quadrupole_coupling_size_MHz": 11.9, "highest_NQR_line_MHz": 3.31}, "Cl1": {"Vzz_1e21_V_per_m2": 10.1, "asymmetry": 0.13, "Vzz_axis": "towards a neighbouring Mn", "isotope": "35Cl", "quadrupole_coupling_size_MHz": 19.9, "highest_NQR_line_MHz": 9.97}, "Cl2": {"Vzz_1e21_V_per_m2": 8.38, "asymmetry": 0.31, "Vzz_axis": "towards a neighbouring Mn", "isotope": "35Cl", "quadrupole_coupling_size_MHz": 16.6, "highest_NQR_line_MHz": 8.41}, "Cl3": {"Vzz_1e21_V_per_m2": 9.15, "asymmetry": 0.25, "Vzz_axis": "towards a neighbouring Mn", "isotope": "35Cl", "quadrupole_coupling_size_MHz": 18.1, "highest_NQR_line_MHz": 9.14}}}, "ground_state": {"method": "r²SCAN+U+rVV10", "program": "dft", "energy_above_hull_meV_per_atom": 82, "magnetic_order": "ferromagnetic", "kind_of_order_is_decided_in_this_method": false}, "notes_on_the_results": {"notes": ["By Löwdin's projections, Cl1's p orbital along the axis of Vzz holds 1.75 electrons, and the two across it 1.93 each on average; Cl2's p orbital along the axis of Vzz holds 1.78 electrons, and the two across it 1.93 each on average; Cl3's p orbital along the axis of Vzz holds 1.77 electrons, and the two across it 1.94 each on average. These counts move charge from anions to cations, so they compare only between sites with like neighbours, and to about 0.03 electron. In our tests an imbalance of under 0.2 electron followed the gradient poorly.", "At Fr1, Fr2 and Mn, a coarser mesh of k-points may change the gradient by up to a quarter, or by 0.04 × 10²¹ V/m² where it is small.", "The remaining notes are on the crystal's structure and ground state.", "The crystal's relaxation began in space group R-3m with 13 atoms in the primitive cell, and didn't keep that symmetry.", "The magnetic order is undecided, since the lowest states are too close to rank with confidence.", "The electrons with a U may settle in several states, and this is the lowest that a search found in this cell.", "The crystal comes out as a metal with its U, which suits insulators: a U favours moments, and an order of charges or orbitals that would open a gap can be missed."]}, "run_times": {"this_property": ["r²SCAN+U+rVV10 single point with electric field gradients, 2 runs (13 atoms, spin-polarised): 2.1 min (216 k-points) and 2.3 min (486 k-points) on 16 vCPUs (Intel Xeon).", "r²SCAN+U+rVV10 single point (13 atoms, 216 k-points, spin-polarised): 94 s on 16 vCPUs (Intel Xeon).", "Together these used 96 vCPU-minutes."]}}